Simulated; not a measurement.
{"formula": "SrAg2Au10", "space_group": "Fmmm", "property": "plasma frequency and Fermi velocity", "method": {"name": "r²SCAN", "program": "The DFT code and BoltzTraP2 26.3.1", "known_error": "In our tests on 28 metals, its plasma frequencies missed the measured ones by 13% in the median and were mostly too high, most of all in the magnets Fe and FeSn, at 1.7 and 2.6 times the measured."}, "notes": ["BoltzTraP2 interpolated the bands from 1057 irreducible k-points. The sums over the Fermi surface are at 300 K, without spin–orbit coupling. The plasma frequency is Drude's, unscreened. All electrons are taken to have one mean free path λ, which isn't calculated. Correlations that make electrons heavier are left out."], "values": {"plasma_frequency_eV": 4.96, "rms_fermi_velocity_1e5_m_per_s": 9.09, "resistivity_times_mean_free_path_1e-16_ohm_m2": 19.1, "lowest_plasma_frequency_eV": 4.6, "highest_plasma_frequency_eV": 5.27, "resistivity_times_mean_free_path_along_best_axis_1e-16_ohm_m2": 17.9, "resistivity_times_mean_free_path_along_worst_axis_1e-16_ohm_m2": 20.7}, "structure": {"cell": {"a": 5.634, "b": 13.33, "c": 13.389}, "sites": [["Sr", "4a", 0, 0, 0], ["Ag", "8e", 0.25, 0.25, 0], ["Au", "8d", 0.25, 0, 0.25], ["Au", "16m", 0, 0.1092, 0.3921], ["Au", "16m", 0, 0.1759, 0.1732]], "relaxed_in": "r²SCAN", "starting_structure": "a calculated one from the Alexandria database"}, "ground_state": {"method": "r²SCAN", "program": "dft", "energy_above_hull_meV_per_atom": 50, "magnetic_order": "none"}, "notes_on_the_results": {"notes": ["The plasma frequency is 5.27 eV along b, 4.98 along c and 4.60 along a, with a root mean square of 4.96. On their own k-mesh, these sums have 0.22 states per eV and atom at the Fermi level.", "The resistivity times λ is 17.9 × 10⁻¹⁶ Ω m² along b, 19.0 along c and 20.7 along a, with a harmonic mean of 19.1."]}, "run_times": {"this_property": ["r²SCAN single point with band energies, 8 runs (13 atoms, 180 k-points): from 18 s (bands at 69 k-points) to 54 s (bands at 320 k-points) on 16 vCPUs (Intel Xeon), summing to 5.4 min.", "BoltzTraP2, band interpolation and Boltzmann transport, 4 runs (13 atoms): from 9 s (5 bands, 69 irreducible k-points) to 19 s (6 bands, 1,057 irreducible k-points) on 4 vCPUs (Intel Xeon), summing to 56 s.", "Together these used 91 vCPU-minutes."]}}